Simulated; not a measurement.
{"formula": "Ca3YAu4", "space_group": "Im-3m", "property": "optical response and colour of a metal", "method": {"name": "r²SCAN", "program": "dft", "known_error": "In our tests on 21 metals, its reflectance near 633 nm missed the measured one by 4 percentage points in the median, but by 19 to 28 in copper, TiN and AuAl₂, and in an earlier test by 38 in VN."}, "notes": ["The spectrum is that of independent particles, without local fields or spin–orbit coupling. The free electrons' damping isn't calculated, but taken as 0.1 eV. The transitions between bands are smeared by 0.1 eV, and their lifetimes, which would smooth peaks and dips, are left out.", "A reflectance is a flat surface's at normal incidence, and the colour is that of its mirror reflection in daylight. They and ε are means over polarisations. The film is free-standing and has that mean ε, and the sunlight is AM1.5G. The sphere is far smaller than the wavelength, and a value for a range is a mean over photon energy. The dip is the lowest clear local minimum from 390 to 750 nm, and its place is only rough.", "r²SCAN puts the filled d bands of Au too high, so any transitions from them begin too low, in a true metal by some tenths of an eV.", "The lowest plasmon is taken as the first energy at which ε₁ rises through zero with an ε₂ under 2, or under 5 if that zero is sharp. The strongest peak of energy loss can lie far higher. Over 8 eV ε₁ often grazes zero, so the plasmon can be many eV wide, and another zero could have counted. Its energy hasn't been tested against measurement."], "values": {"unscreened_plasma_energy_of_free_electrons_eV": 6.22, "lowest_plasmon_eV": 11.01, "interband_onset_eV": null, "reflectance_percent": {"450 nm": 43, "550 nm": 37, "633 nm": 59, "650 nm": 62}, "permittivity_at_633_nm": {"ε1": -4.7, "ε2": 4.8}, "dip_in_reflectance": {"wavelength_nm": 520, "reflectance_percent": 29}, "interband_ε2": {"0.5 eV": 31, "0.75 eV": 8.8, "1 eV": 4.4, "1.25 eV": 3.6, "1.5 eV": 3.0, "2 eV": 4.3, "3 eV": 6.6, "5 eV": 6.0}, "plasmonic_quality_−ε1/ε2_at_633_nm": 0.99, "colour_CIELAB": {"L*": 70, "a*": 21, "b*": 1, "C*": 21}, "sunlight_absorbed_by_an_opaque_piece_percent": 32, "daylight_through_a_10_nm_film_percent": 60, "absorption_of_a_small_sphere_in_water_um2_per_um3": {"400 to 700 nm": 36, "700 to 1350 nm": 5.5}, "mean_interband_ε2_from_800_to_2500_nm": 7.6}, "structure": {"cell": {"a": 7.183}, "sites": [["Ca", "6b", 0, 0.5, 0.5], ["Y", "2a", 0, 0, 0], ["Au", "8c", 0.25, 0.25, 0.25]], "relaxed_in": "r²SCAN", "starting_structure": "a calculated one from the Alexandria database"}, "ground_state": {"method": "r²SCAN", "program": "dft", "energy_above_hull_meV_per_atom": 41, "magnetic_order": "none"}, "notes_on_the_results": {"notes": ["The mean ε₁ first rises through zero at 2.34 eV, but with an ε₂ of 4.7 that is too damped to count as a plasmon. With such a loss a zero counts only if its width is under a fifth of its energy, and this one's width is 0.68 eV. The lowest zero that is sharp, or has little loss, is the plasmon at 11.01 eV.", "Up to 8 eV, the mean ε₂ of the transitions between bands has local peaks of 9.3 at 2.7 eV, 6.0 at 5.0 eV, 5.1 at 6.4 eV and 5.0 at 7.5 eV. It is already over 1 at 0.3 eV, the lowest energy that is looked at, so no onset is given. A clear window, in which it stays under 1 just above the plasmon, is looked for only where the plasmon lies under 5 eV.", "Between 0.5 and 5 eV, a small sphere of it in water absorbs with its most prominent peak at 2.15 eV, where its cross-section for each volume is 50 μm² per μm³ and ε is −2.7 + 4.4i. The sphere's plasmon needs ε₁ near −3.5 and a small ε₂."]}, "run_times": {"this_property": ["r²SCAN single point with independent-particle optics (8 atoms, 7×7×7 k-mesh, 134 bands, k·p interpolation between the k-points): 51 s on 4 vCPUs (AMD EPYC)."]}}